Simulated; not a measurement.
{"formula": "C34H26F2N10O4Pd", "space_group": "P-1", "property": "effective masses", "method": {"name": "r²SCAN+rVV10 without spin–orbit coupling or phonons, as the bare bands' conductivity masses, averaged over each edge's carriers at 300 K", "program": "The DFT code and BoltzTraP2 26.3.1"}, "notes": ["A carrier's mass is the harmonic mean over directions.", "The distance to the next band is the least at one k-point, among the states within 0.1 eV of the edge.", "A density-of-states mass gives the effective density of states at 300 K, and can lie under the conductivity mass where a band isn't parabolic.", "Values are capped at 50 mₑ. A heavier mass is only rough, and the interpolation's noise can make it far too light."], "caution": "The crystal's structure or ground state is in some doubt; see the notes after the results.", "values": {"electron_mass_mₑ": 10, "electron_masses_by_direction_mₑ": {"at 14° from the normal to the ac plane": 4.4, "at 10° from c": 23, "at 12° from the normal to the bc plane": "over 50"}, "electron_density_of_states_mass_mₑ": 7.2, "effective_density_of_conduction_states_at_300_K_per_cm3": 4.8e+20, "conduction_bottom_at": "Γ", "distance_to_the_next_conduction_band_eV": 0.12, "hole_mass_mₑ": 3.6, "hole_masses_by_direction_mₑ": {"at 9° from [110]": 1.9, "at 20° from [1−10]": 4.5, "at 15° from the normal to the ab plane": 12}, "hole_density_of_states_mass_mₑ": 4.4, "effective_density_of_valence_states_at_300_K_per_cm3": 2.3e+20, "valence_top_at": "Γ", "distance_to_the_next_valence_band_eV": 0.17}, "structure": {"cell": {"a": 8.669, "b": 9.611, "c": 10.413, "alpha": 108.02, "beta": 92.27, "gamma": 109.44}, "sites": [["Pd", "1a", 0, 0, 0], ["C", "2i", 0.0894, 0.062, 0.2956], ["C", "2i", 0.1153, 0.5662, 0.6784], ["C", "2i", 0.1581, 0.8607, 0.1533], ["C", "2i", 0.1384, 0.4495, 0.5734], ["C", "2i", 0.1612, 0.0499, 0.4108], ["C", "2i", 0.2322, 0.8423, 0.264], ["C", "2i", 0.2214, 0.7237, 0.7207], ["C", "2i", 0.2348, 0.9389, 0.3952], ["C", "2i", 0.2735, 0.4891, 0.5068], ["C", "2i", 0.2894, 0.3227, 0.1156], ["C", "2i", 0.3496, 0.2147, 0.0282], ["C", "2i", 0.357, 0.7609, 0.6516], ["C", "2i", 0.3825, 0.645, 0.5463], ["C", "2i", 0.3933, 0.4744, 0.1854], ["C", "2i", 0.3775, 0.5839, 0.9154], ["C", "2i", 0.4403, 0.4785, 0.8307], ["C", "2i", 0.4814, 0.7362, 0.9853], ["O", "2i", 0.1851, 0.2797, 0.7694], ["O", "2i", 0.396, 0.225, 0.6951], ["N", "2i", 0.0891, 0.9697, 0.169], ["N", "2i", 0.1784, 0.8293, 0.8238], ["N", "2i", 0.2372, 0.0656, 0.9606], ["N", "2i", 0.2903, 0.9667, 0.8737], ["N", "2i", 0.3342, 0.3188, 0.7613], ["H", "2i", 0.0302, 0.1463, 0.3013], ["H", "2i", 0.05, 0.3305, 0.5462], ["H", "2i", 0.1527, 0.7892, 0.0485], ["H", "2i", 0.1597, 0.1262, 0.5116], ["H", "2i", 0.1592, 0.2854, 0.1262], ["H", "2i", 0.2892, 0.755, 0.2468], ["H", "2i", 0.2932, 0.9287, 0.4841], ["H", "2i", 0.2478, 0.5432, 0.9257], ["H", "2i", 0.2932, 0.3996, 0.4231], ["H", "2i", 0.3473, 0.5568, 0.2524], ["H", "2i", 0.4401, 0.8823, 0.6821], ["H", "2i", 0.436, 0.82, 0.0513], ["H", "2i", 0.4864, 0.6765, 0.4929], ["F", "2i", 0.0147, 0.4733, 0.2558]], "relaxed_in": "r²SCAN+rVV10", "starting_structure": "a measured one from the Crystallography Open Database"}, "ground_state": {"method": "r²SCAN+rVV10", "program": "dft", "energy_above_hull_meV_per_atom": 377, "magnetic_order": "none"}, "notes_on_the_results": {"notes": ["Electrons, whose edge lies at Γ: 4.37 mₑ at 14° from the normal to the ac plane, 22.9 at 10° from c and 53 at 12° from the normal to the bc plane, with a harmonic mean of 10.3. Their density-of-states mass, with all bands and valleys, is 7.20 mₑ. At the edge's own wavevector, the next band lies 0.25 eV higher. Among the states within 0.1 eV of the edge, that vertical distance falls to about 0.12 eV.", "The remaining notes are on the crystal's structure and ground state.", "The crystal's relaxation moved far from the starting structure.", "Its volume ends 7% smaller than in the measured structure from which it began. The calculation leaves out thermal and zero-point expansion.", "In our tests on crystals of molecules, so narrow a gap in r²SCAN+rVV10 was typically 25 to 40% narrower than HSE06's."], "on_the_method": {"known_error": "We have no test on crystals of molecules or on bands as narrow as its electrons' and holes', whose masses depend strongly on the functional, and whose real carriers often hop as small polarons."}}, "run_times": {"this_property": ["r²SCAN+rVV10 single point with band energies, 6 runs (77 atoms, 18 k-points): from 10 s (bands at 1 k-point) to 3.5 min (bands at 320 k-points) on 16 vCPUs (Intel Xeon), summing to 8.4 min.", "BoltzTraP2, band interpolation and Boltzmann transport (77 atoms, 4 bands, 391 irreducible k-points): 3 s on 4 vCPUs (Intel Xeon).", "Together these used 2.2 vCPU-hours."]}}